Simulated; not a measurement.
{"formula": "CeFe2Br8", "space_group": "C2/m", "property": "refractive index and optical absorption", "method": {"name": "r²SCAN+U+rVV10 by independent particles, moved to HSE06's gap, without excitons, local fields, phonons or spin–orbit coupling", "program": "dft", "known_error": "We have no test on magnets, and in our tests on 54 other crystals with direct gaps over 1.2 eV, it missed the refractive index measured below the gap by 3% on average."}, "notes": ["Spin–orbit coupling, which is left out, splits a partly filled f shell, and may change the gap and this spectrum markedly.", "The onsets share the error of HSE06's gap. In our tests on 44 magnetic insulators of 3d metals, HSE06 missed the measured gap, mostly an edge of absorption, by 0.7 eV on average, and was usually too wide.", "The remaining notes are on the crystal's structure and ground state.", "r²SCAN leaves the 4f electron of trivalent Ce at the Fermi level, which can make an insulator a metal. A partly filled 4f shell has several states in r²SCAN, and a calculation can end in one that is up to 0.1 eV per atom above the lowest.", "Beside the open 4f shell of trivalent Ce, Eu or Yb, the gap in r²SCAN+U+rVV10 usually opens at the 4f levels, and was 4 to 8 times too narrow in our tests on five oxides.", "r²SCAN+U+rVV10 can choose the wrong magnetic order, or give one to a crystal that really has none."], "caution": "Some of these results are doubtful; see the notes after them.", "values": {"refractive_index_at_long_wavelengths": 2.48, "electronic_permittivity": 6.15, "refractive_index_at_589_nm": 1.98, "refractive_index_at_589_nm_by_polarisation": {"at 22° from c": 1.85, "along b": 2.03, "at 23° from a": 2.06}, "birefringence_at_long_wavelengths": 0.87, "birefringence_at_589_nm": 0.207, "abbe_number": null, "onset_of_direct_absorption_at_1_per_μm_eV": 0.54, "onset_above_band_gap_eV": 0.03, "onset_of_direct_absorption_at_10_per_μm_eV": 0.79, "direct_absorption_at_589_nm_per_μm": 5.4, "efficiency_of_an_ideal_solar_cell_0.5_μm_thick_by_direct_absorption_percent": 15.0}, "structure": {"cell": {"a": 13.714, "b": 7.885, "c": 6.492, "beta": 91.27}, "sites": [["Ce", "2a", 0, 0, 0], ["Fe", "4i", 0.1812, 0, 0.6243], ["Br", "4i", 0.1748, 0, 0.2419], ["Br", "4i", 0.342, 0, 0.745], ["Br", "8j", 0.0834, 0.2451, 0.7443]], "relaxed_in": "r²SCAN+U+rVV10 (U = 2.5 eV on Fe)", "starting_structure": "a calculated one from the Alexandria database"}, "ground_state": {"method": "r²SCAN+U+rVV10", "program": "dft", "energy_above_hull_meV_per_atom": 106, "magnetic_order": "antiferromagnetic"}, "notes_on_the_results": {"notes": ["Every transition is moved down by 0.12 eV, which makes the least direct gap 0.54 eV, as in HSE06. The band gap in HSE06 is 0.52 eV, and without phonons nothing is absorbed between the two.", "The transition across r²SCAN+U+rVV10's least direct gap is weak: its Kane energy 2|p|²/m is 0.05 eV, as a mean over polarisations. No transition at that point up to 3.0 eV higher has a mean Kane energy of 1 eV.", "Some polarisation reaches 1 per μm at 0.54 eV, and at 0.86 eV all of them do, a spread of 0.31 eV. The first polarisation lies at 44° from c and the last along b, 90° apart.", "Up to 8 eV, the mean ε₂, smoothed by 0.1 eV, has peaks of 4.2 at 0.8 eV, 1.5 at 1.7 eV, 2.5 at 3.5 eV and 2.9 at 5.4 eV.", "Light of 589 nm lies above the direct gap, so the index there is the real part of a complex one, which we haven't tested and which can change fast with the wavelength. The mean index rises by 0.0020 from 656 to 486 nm, for an Abbe number of 492.4, which doesn't count, since the crystal absorbs at or near those wavelengths.", "Sunlight (AM1.5G) offers 66.3 mA/cm² above the band gap of 0.52 eV, of which a film 500 nm thick on a mirror, with no reflection at its front, absorbs 63.4. With only the radiative loss of a perfect absorber with that gap, a film's efficiency would be 15.0%.", "In a magnet one shift for all transitions is crude, and those within an ion's own shell, which colour many such crystals, are missing. Local fields would lower the index and the absorption most for light polarised perpendicular to its chains. r²SCAN+U+rVV10 misplaces the f levels of Ce, so the transitions from or to them are unreliable.", "Where absorption is strong near so narrow a direct gap, a small error in that gap changes the index greatly, even at long wavelengths. So the index, the permittivity and any birefringence may be far off.", "The remaining notes are on the crystal's structure and ground state.", "The crystal's relaxation moved far from the starting structure."]}, "run_times": {"this_property": ["HSE06 single point with band energies, 2 runs (22 atoms, 16 k-points, bands at 5 k-points, spin-polarised): 14 to 20 min each on 32 vCPUs.", "PBEsol+U single point, with its SCF unconverged (22 atoms, 9 k-points, spin-polarised): 3.2 min on 4 vCPUs (Intel Xeon).", "PBEsol+U single point, 2 runs (22 atoms, 9 k-points, spin-polarised): 47 s to 7.3 min each on 4 vCPUs (Intel Xeon).", "PBEsol+U search for the lowest filling of the orbitals (22 atoms, 9 k-points, spin-polarised, light settings): 3.5 min on 4 vCPUs (Intel Xeon).", "r²SCAN+U+rVV10 single point with independent-particle optics, 2 runs (22 atoms, 72 k-points, spin-polarised): 1.7 min (1 k-point for the optics, 80 empty bands) and 58 min (166 empty bands, k·p interpolation between the k-points) on 16 vCPUs (Intel Xeon).", "Together these used 35 vCPU-hours."]}}